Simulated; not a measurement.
{"formula": "TiIrZn", "space_group": "P-3m1", "property": "orbital make-up of the electronic states", "method": {"name": "r²SCAN, with Löwdin's projections of the states", "program": "our DFT code", "known_error": "In our tests on 61 crystals, our DFT code and VASP agreed within 0.05 eV on a centre and 1 point on a share nine times in ten, but another choice of orbitals often changes a share by 10 to 60% of itself, and typically moves a centre by 0.1 eV, or by 0.3 for an early metal's d and 0.7 for a metal's p."}, "notes": ["Our DFT code projects the states on free atoms' orbitals, made orthogonal by Löwdin's method, and our own script averages over energy, so counts and shares are approximate.", "A shell's centre is the mean energy of the middle 80% of its filled states, over all its element's atoms, and its marks are the means around their 10% and 90% points. Its count includes its share of the bonds, so a formally empty shell has one too.", "In our tests against measurement (in arXiv:1505.05245 and arXiv:2007.11150), r²SCAN put the d states of Zn and Cd 1.6 to 3.2 eV too high.", "Energies are from the Fermi level, and states are counted down to −12 eV, or −17 for Ti 3d and Zn 3d. A shell may have gaps between its marks, so its centre is a mean and needn't be a level. Weight in a distant band can pull a mark far out, and the centre too.", "Densities of states are of both spins, and are converged to about 5%, except beside narrow peaks and in dips. Those at the Fermi level are averaged over about 0.1 eV, so beside a steep edge they take in its tail.", "The rest of the states lies in shells that aren't named, such as most elements' outer s, or in no orbital, as between the atoms. Most metals' empty p shells aren't projected on, so their neighbours' counts and shares take in part of that weight.", "These states are calculated without spin–orbit coupling, which would split Ir 5d."], "values": {"filled_shells": {"Ti 3d": {"electrons_per_atom": 3.0, "centre_eV": -2.89, "lower_mark_eV": -5.7, "upper_mark_eV": -0.8}, "Ir 5d": {"electrons_per_atom": 8.1, "centre_eV": -3.66, "lower_mark_eV": -5.5, "upper_mark_eV": -2.2}, "Zn 3d": {"electrons_per_atom": 10.0, "centre_eV": -7.84, "lower_mark_eV": -8.2, "upper_mark_eV": -7.2}}, "states_at_the_fermi_level_per_eV_per_atom": 0.23, "mean_states_per_eV_per_atom_in_ranges_from_the_fermi_level": {"−1.5 to 0 eV": 0.36, "−0.3 to 0 eV": 0.19, "0 to 0.3 eV": 0.51, "0 to 1.5 eV": 1.02}, "shares_at_the_fermi_level_percent": {"Ti 3d": 40, "Ir 5d": 33, "Zn 3d": 1, "the rest": 26}, "states_at_the_fermi_level_per_eV_per_atom_of_its_element": {"Ti 3d": 0.28, "Ir 5d": 0.23, "Zn 3d": 0.004}}, "structure": {"cell": {"a": 4.361, "c": 5.295}, "sites": [["Ti", "2d", "1/3", "2/3", 0.1845], ["Ir", "2d", "1/3", "2/3", 0.6981], ["Zn", "1a", 0, 0, 0], ["Zn", "1b", 0, 0, 0.5]], "relaxed_in": "r²SCAN", "starting_structure": "a calculated one from the Open Quantum Materials Database"}, "ground_state": {"method": "r²SCAN", "program": "our DFT code", "energy_above_hull_meV_per_atom": 0, "magnetic_order": "none"}, "notes_on_the_results": {"notes": ["Within 1.5 eV of the Fermi level the density of states, per eV and atom and averaged over about 0.1 eV, is highest (1.54) at +1.15 eV. Within 1.5 eV of the Fermi level it is lowest (0.18) at −0.10 eV."]}, "run_times": {"this_property": ["Our DFT code, r²SCAN single point with density of states (6 atoms, 700 k-points, 3,757-point k-mesh for the density of states): 12 s on 16 vCPUs (AMD EPYC)."]}}